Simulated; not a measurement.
{"formula": "ZnPdPt2O6", "space_group": "Cmmm", "property": "shifts of the vibrations at Γ with pressure", "method": {"name": "harmonic modes at Γ, from force constants by perturbation theory in r²SCAN, in cells with 2% less and more volume, with the shape and atoms relaxed", "program": "The DFT code, with our own scripts for the modes and their slopes", "known_error": "In our tests on 14 insulators without moments, half of 62 measured slopes, all under 10 cm⁻¹ per GPa, were met within 0.4, and nine in ten within 1.1."}, "notes": ["A Grüneisen parameter is −d ln ν/d ln V, and a slope is that times the frequency over the bulk modulus, both at zero pressure and 0 K.", "In our tests, two codes' Grüneisen parameters differed by up to 0.15 for lines above 170 cm⁻¹, and mostly by up to 0.4 for those from 90 to 150, and none under 90 was compared. For a line near 90 cm⁻¹ that pressure softens fast, they were −5.9 and −4.4.", "Polar modes are taken at their transverse frequencies.", "The values leave out spin–orbit coupling.", "The remaining notes are on the crystal's structure and ground state.", "The gap of an oxide of Zn, Cd, In or tetravalent Sn in r²SCAN is often half the real one."], "structure": {"cell": {"a": 7.097, "b": 9.95, "c": 3.156}, "sites": [["Zn", "2a", 0, 0, 0], ["Pd", "2b", 0.5, 0, 0], ["Pt", "4f", 0.25, 0.25, 0.5], ["O", "4j", 0, 0.1494, 0.5], ["O", "8p", 0.2108, 0.3719, 0]], "relaxed_in": "r²SCAN", "starting_structure": "a calculated one, made by putting other elements into a structure from the Materials Project or the Crystallography Open Database and relaxing it with the learned potential PET-OMat"}, "values": {"highest_mode_slope_cm-1_per_GPa": 5.1, "highest_mode_gruneisen_parameter": 1.5, "least_gruneisen_parameter_of_modes_from_50_cm-1": 0.5, "modes": [{"frequency_cm-1": 95, "symmetry": "B3u", "allowed_in": "infrared", "gruneisen_parameter": 3.9, "slope_cm-1_per_GPa": 1.7, "kinetic_energy_and_motion": "Zn 84%"}, {"frequency_cm-1": 126, "symmetry": "B1u", "allowed_in": "infrared", "gruneisen_parameter": 2.7, "slope_cm-1_per_GPa": 1.6, "kinetic_energy_and_motion": "Zn 86%"}, {"frequency_cm-1": 128, "symmetry": "Au", "allowed_in": "neither Raman nor infrared", "gruneisen_parameter": 0.5, "slope_cm-1_per_GPa": 0.3, "kinetic_energy_and_motion": "Pt 91%"}, {"frequency_cm-1": 129, "symmetry": "B2u", "allowed_in": "infrared", "gruneisen_parameter": 2.5, "slope_cm-1_per_GPa": 1.5, "kinetic_energy_and_motion": "Zn 50%, Pt 34%"}, {"frequency_cm-1": 164, "symmetry": "B3u", "allowed_in": "infrared", "gruneisen_parameter": 1.4, "slope_cm-1_per_GPa": 1.0, "kinetic_energy_and_motion": "Pt 81%"}, {"frequency_cm-1": 165, "symmetry": "B1u", "allowed_in": "infrared", "gruneisen_parameter": 0.8, "slope_cm-1_per_GPa": 0.6, "kinetic_energy_and_motion": "Pd 74%, Pt 23%"}, {"frequency_cm-1": 208, "symmetry": "B2u", "allowed_in": "infrared", "gruneisen_parameter": 2.11, "slope_cm-1_per_GPa": 2.0, "kinetic_energy_and_motion": "Pt 54%, Zn 39%"}, {"frequency_cm-1": 236, "symmetry": "B3u", "allowed_in": "infrared", "gruneisen_parameter": 1.23, "slope_cm-1_per_GPa": 1.3, "kinetic_energy_and_motion": "Pd 61%, Pt 28%"}, {"frequency_cm-1": 274, "symmetry": "B2u", "allowed_in": "infrared", "gruneisen_parameter": 1.48, "slope_cm-1_per_GPa": 1.9, "kinetic_energy_and_motion": "Pd 65%, Pt 31%"}, {"frequency_cm-1": 284, "symmetry": "B3g", "allowed_in": "Raman", "gruneisen_parameter": 1.38, "slope_cm-1_per_GPa": 1.8, "kinetic_energy_and_motion": "O 100%"}, {"frequency_cm-1": 296, "symmetry": "B1g", "allowed_in": "Raman", "gruneisen_parameter": 1.21, "slope_cm-1_per_GPa": 1.6, "kinetic_energy_and_motion": "O 100%"}, {"frequency_cm-1": 366, "symmetry": "Ag", "allowed_in": "Raman", "gruneisen_parameter": 1.39, "slope_cm-1_per_GPa": 2.4, "kinetic_energy_and_motion": "O 100%"}, {"frequency_cm-1": 387, "symmetry": "B1u", "allowed_in": "infrared", "gruneisen_parameter": 1.23, "slope_cm-1_per_GPa": 2.2, "kinetic_energy_and_motion": "O 94%"}, {"frequency_cm-1": 427, "symmetry": "B2u", "allowed_in": "infrared", "gruneisen_parameter": 0.75, "slope_cm-1_per_GPa": 1.5, "kinetic_energy_and_motion": "O 97%"}, {"frequency_cm-1": 488, "symmetry": "Ag", "allowed_in": "Raman", "gruneisen_parameter": 1.38, "slope_cm-1_per_GPa": 3.1, "kinetic_energy_and_motion": "O 100%"}, {"frequency_cm-1": 518, "symmetry": "B3u", "allowed_in": "infrared", "gruneisen_parameter": 1.23, "slope_cm-1_per_GPa": 2.9, "kinetic_energy_and_motion": "O 81%"}, {"frequency_cm-1": 536, "symmetry": "B2u", "allowed_in": "infrared", "gruneisen_parameter": 1.21, "slope_cm-1_per_GPa": 3.0, "kinetic_energy_and_motion": "O 85%, Pt 15%"}, {"frequency_cm-1": 560, "symmetry": "B3g", "allowed_in": "Raman", "gruneisen_parameter": 1.46, "slope_cm-1_per_GPa": 3.8, "kinetic_energy_and_motion": "O 100%; stretches Pt–O"}, {"frequency_cm-1": 572, "symmetry": "B2g", "allowed_in": "Raman", "gruneisen_parameter": 1.49, "slope_cm-1_per_GPa": 3.9, "kinetic_energy_and_motion": "O 100%; stretches Pt–O"}, {"frequency_cm-1": 609, "symmetry": "Au", "allowed_in": "neither Raman nor infrared", "gruneisen_parameter": 1.37, "slope_cm-1_per_GPa": 3.9, "kinetic_energy_and_motion": "O 91%; stretches Pt–O"}, {"frequency_cm-1": 621, "symmetry": "B1u", "allowed_in": "infrared", "gruneisen_parameter": 1.35, "slope_cm-1_per_GPa": 3.9, "kinetic_energy_and_motion": "O 89%; stretches Pt–O"}, {"frequency_cm-1": 622, "symmetry": "B3u", "allowed_in": "infrared", "gruneisen_parameter": 1.81, "slope_cm-1_per_GPa": 5.2, "kinetic_energy_and_motion": "O 96%; stretches Pt–O"}, {"frequency_cm-1": 630, "symmetry": "B1g", "allowed_in": "Raman", "gruneisen_parameter": 1.76, "slope_cm-1_per_GPa": 5.1, "kinetic_energy_and_motion": "O 100%; stretches Pt–O"}, {"frequency_cm-1": 692, "symmetry": "B1g", "allowed_in": "Raman", "gruneisen_parameter": 1.43, "slope_cm-1_per_GPa": 4.6, "kinetic_energy_and_motion": "O 100%; stretches Pd–O and Pt–O"}, {"frequency_cm-1": 704, "symmetry": "B2u", "allowed_in": "infrared", "gruneisen_parameter": 1.48, "slope_cm-1_per_GPa": 4.8, "kinetic_energy_and_motion": "O 91%; stretches Pd–O and Pt–O"}, {"frequency_cm-1": 725, "symmetry": "Ag", "allowed_in": "Raman", "gruneisen_parameter": 1.42, "slope_cm-1_per_GPa": 4.8, "kinetic_energy_and_motion": "O 100%; stretches Pd–O and Pt–O"}, {"frequency_cm-1": 732, "symmetry": "B3u", "allowed_in": "infrared", "gruneisen_parameter": 1.5, "slope_cm-1_per_GPa": 5.1, "kinetic_energy_and_motion": "O 90%; stretches Pd–O and Pt–O"}], "bulk_modulus_GPa": 216, "percent_change_of_axes_for_1_percent_of_volume": {"a": 0.36, "b": 0.3, "c": 0.34}}, "ground_state": {"method": "r²SCAN", "program": "dft", "energy_above_hull_meV_per_atom": 0, "magnetic_order": "none"}, "notes_on_the_results": {"notes": ["A separate calculation of its harmonic spectrum, by frozen waves, found no imaginary mode at its own wavevectors."]}, "run_times": {"this_property": ["r²SCAN relaxation in a fixed cell, 6 runs (10 atoms, 360 k-points): from 6 s (1 step) to 15 s (4 steps) on 16 vCPUs (AMD EPYC), summing to 58 s.", "r²SCAN DFPT Γ-point phonons with their ground state, 3 runs (10 atoms, 240 k-points): 28 to 59 s each on 16 vCPUs (Intel Xeon), summing to 2.3 min.", "Together these used 53 vCPU-minutes."]}}